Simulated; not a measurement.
{"step": "Ir(EtCp)(chd)* → Ir(cyclo[C(CHCH3)CHCHCHCH])(chd)* + H*", "covered_by": "(EtCp)*, 3 in the cell, or 1.6 a nm²", "abbreviations": {"EtCp": "ethylcyclopentadienyl, C7H9", "chd": "1,3-cyclohexadiene, C6H8"}, "face": "Ir(211)", "about": "Part of a network of reactions for the thermal atomic layer deposition of Ir on itself. The slab was cut from the crystal at rev-vdW-DF2's lattice (a = 3.859 Å), and is 8.5 Å thick, with its lowest 50% of atoms held. It has (111) terraces three atoms wide, between (100) steps. In rev-vdW-DF2's tests of this slab with Cl, CO and an adatom, a finer k-mesh than the energies' moved an energy of adsorption by up to 0.008 eV (0.4%), a wider cell (where the site was the same) by 0.009 eV (0.5%), and more held layers by 0.02 eV (1.2%), where the percentages are of those energies' mean size.", "method": "Plane-wave PAW DFT in our DFT code. rev-vdW-DF2 made the structures and vibrations, from starts that learned potentials proposed, and r²SCAN+rVV10, optB88-vdW and RPBE are single points on those structures. optB88-vdW is close kin to rev-vdW-DF2, so their agreement shows little. RPBE has no dispersion, so it binds large fragments too weakly, to the slab and to each other. A star marks what is adsorbed. Energies are electronic, with no zero-point energy unless they say so. PET-MAD ran with D3 dispersion. The slab is Ir120, with its lowest 60 atoms held, in a cell of 1.82 nm² by 27.5 Å, with a dipole correction. Its k-mesh is 2×2 shifted for structures and 2×2 shifted for energies, which are extrapolated from a Gaussian smearing of 0.2 eV. Each energy had a search for lower electronic states. rev-vdW-DF2's also tested for a magnet, and the other methods have spin only where it found one. In a bond or a structure the slab's atoms are marked (s) and the layer's (l), and z is from the slab's highest atom under the layer alone. Atoms count as bonded within 1.22 times the sum of their covalent radii plus 0.1 Å, and hollows of different stacking aren't told apart. Wavenumbers are with the slab held still, so by the reduced mass the stretch of a bond to one of its atoms is too low, by up to about half where that atom is much the lighter. The layer is held still too, so the stretch of a heavy atom's bond to one of its light atoms can be several times too low. The layer's copies are spectators, and whatever the equation names is added to them. Every structure has that same count, which stay whole on the slab but are arranged anew, and its energy is taken against the layer alone, as its own search arranged it, which needn't be the lowest way. What is added can squeeze the spectators into the rest of a small cell, which can cost more than on a wide face at this coverage. Only a metal atom that is added, bare or in a complex, may bond to spectators, and not if one of its ligands is their like. Any other bond to one counts as another species, and so as another step. Whether such a layer would form, or last at a process's temperature, isn't tested here. Each reactant and product is at its lowest found, in a cell of its own with the whole layer. But Ir(EtCp)(chd)* was sought by landing the free molecule, so a lower form may lie behind a barrier. A path may pass through such a form, and the values still count from the given one.", "the_layer_alone_in_rev-vdW-DF2": {"copies_by_their_bonds": {"C to 1 Ir (×5)": 2, "C to 1 Ir (×4)": 1}}, "search": "The learned potential PET-MAD began 18 scans and 40 guesses with the bonds half made, tried tops in 64 further arrangements of the spectators, and refined the lowest. DFT tried 2 of its lowest paths, and a lower one may exist. Moves between sites, of the spectators too, are taken to be faster than the step.", "known_errors": ["Against 15 barriers of small molecules on Ru, Rh, Ir and NiAl, derived from measurements (three are those of functionals that match molecular beams, one of them RPBE), the mean absolute error was 0.41 eV (46% of the mean size) in rev-vdW-DF2, 0.50 (55%) in r²SCAN+rVV10, 0.35 (39%) in optB88-vdW and 0.16 (18%) in RPBE. On average rev-vdW-DF2 put the 7 from the gas 0.56 eV (77%) too low, the 5 splittings on the surface 0.29 eV (31%) too low and the 3 recombinations 0.28 eV (22%) too high. In rev-vdW-DF2, 29 differences between them of over 0.2 eV (0.87 on average) were 58% off, and 86% had the right sign. So rev-vdW-DF2 missed our pass mark (0.2 eV and 25%, with differences under 50% off and 85% right in sign). RPBE met it. Trends between faces are barely tested. No measured case had a halogen, a precursor or a large ligand, or was on Mo or a silicide.", "In all 26 whole reactions that were checked against tabulated enthalpies (of metal halides, carbonyls and RuO₄), all four methods put the way from the gaseous precursor to the film too far uphill, by a mean 1.6 to 1.9 eV a molecule (47% to 57% of the mean size). Their spread doesn't show this error, and how it's shared among the steps is unknown.", "That check is of clean faces. Among spectators only two values were checked, water's binding among O on Ru and CO's barrier to burning among O on Rh (with 0.44 of a layer, against the measured 0.5), and the mean absolute error was 0.18 eV (20% of the mean size) in rev-vdW-DF2, 0.33 (37%) in r²SCAN+rVV10, 0.18 (21%) in optB88-vdW and 0.27 (30%) in RPBE. These are too few for a pass.", "A lower arrangement may exist. A fragment that is no step's reactant has seldom had such a start.", "Of 161 random states and tops on covered faces, a search twice as long from another seed found one lower by over 0.1 eV for 29 (18%), by 1.12 eV at most, and only a higher one for 25. It found one for 1 of the 2 that had none.", "In 14 random cases with no spin in the narrower cells, VASP's r²SCAN+rVV10 gave the saddles' heights over their two ends within 0.008 eV of this program's on average (1.0% of their mean size), and 0.04 eV at worst."], "outcome": "The top is a saddle that was converged on DFT's forces, with a negative curvature along its mode. DFT relaxations from its two sides gave the structures before and after it. Those could stop at 0.05 eV/Å, so either may be a shelf and no true minimum.", "top_above_the_reactants_eV": {"covered": {"rev-vdW-DF2": 0.86, "r²SCAN+rVV10": 0.85, "optB88-vdW": 0.98, "RPBE": 1.2, "range": "0.35 eV, 36% of their mean size (0.13 eV without RPBE)"}, "clean": {"rev-vdW-DF2": 0.31, "r²SCAN+rVV10": 0.26, "optB88-vdW": 0.37, "RPBE": 0.4}}, "top_above_the_free_molecule_eV": {"covered": {"rev-vdW-DF2": -2.24, "r²SCAN+rVV10": -2.91, "optB88-vdW": -1.97, "RPBE": 2.5, "range": "5.41 eV, 225% of their mean size (0.94 eV without RPBE)", "signs": "differ, but only by RPBE's"}, "clean": {"rev-vdW-DF2": -4.66, "r²SCAN+rVV10": -5.43, "optB88-vdW": -4.47, "RPBE": -1.51}}, "rise_of_the_top_from_the_clean_face_eV": {"rev-vdW-DF2": 2.42, "r²SCAN+rVV10": 2.52, "optB88-vdW": 2.5, "RPBE": 4.02, "range": "1.60 eV, 56% of their mean size (0.10 eV without RPBE)", "signs": "agree"}, "entrance": "PET-MAD pressed the molecule through the layer onto the slab and lifted it off in several ways, and DFT relaxed only the highest point of the lowest one or two, with the height of its centre held and springs that keep its bonds from stretching far, which can raise it. A point whose layer then moved by over 0.8 Å is passed over, so the easiest way in may be lower. It lay 5.3 Å from the slab, and at -0.24 eV against the free molecule in rev-vdW-DF2. So no clear barrier over the gas was seen, but the potential may hide one further in.", "rates": {"about": "By transition-state theory, at kT/h over the highest in free energy of the top and the two sides, with no tunnelling, diffusion or count of equivalent paths. Where two fragments meet, a constant is per site, and is to be multiplied by both coverages. The adsorbate's atoms vibrate harmonically on a rigid slab, with imaginary modes and those under 50 cm⁻¹ raised to that, which understates the entropy of what is loosely bound. They leave out the layer's own vibrations and the entropy of its arrangements. The products apart have no energy here, so no rise to them is counted.", "°C": [200, 300, 400], "forward": {"rev-vdW-DF2_zero_point_change_to_the_top_eV": -0.14, "rev-vdW-DF2_prefactor_over_the_top_at_300_°C_per_s": "2.6e+12", "log10_rate_constant_per_s": {"rev-vdW-DF2": [4.6, 6.0, 7.0], "r²SCAN+rVV10": [4.7, 6.1, 7.1], "optB88-vdW": [3.4, 5.0, 6.1], "RPBE": [1.1, 3.1, 4.5], "range": [3.6, 3.0, 2.6], "range_without_RPBE": [1.3, 1.1, 1.0]}}, "from_the_gas": {"about": "Of an ideal gas that is trapped at every collision, and then either leaves or takes this step, on 15 sites a nm². It assumes a free way to where the path begins, which may be a ready hole in the layer, so the real chance may be orders of magnitude lower.", "collisions_per_site_and_s_at_10_Pa": [4200.0, 3800.0, 3500.0], "log10_chance_per_collision_if_the_way_in_is_free": {"rev-vdW-DF2": [0.0, 0.0, 0.0], "r²SCAN+rVV10": [0.0, 0.0, 0.0], "optB88-vdW": [0.0, 0.0, 0.0], "RPBE": [-33.9, -29.4, -26.3], "range": [33.9, 29.4, 26.3], "range_without_RPBE": [0.0, 0.0, 0.0]}}}, "in_rev-vdW-DF2": {"apart": {"Ir(EtCp)(chd)*": "Ir to 5 Ir; C to 1 Ir (×6)", "H*": "H to 2 Ir"}, "along_the_path": {"before": {"eV_against_the_top_on_the_structures_mesh": -0.85, "parting_C6–H7_Å": 1.11, "bonded": "Ir to 5 Ir; C to 1 Ir (×6)"}, "top": {"eV_against_the_top_on_the_structures_mesh": 0.0, "parting_C6–H7_Å": 1.56, "bonded": "Ir to 5 Ir; C to 1 Ir (×7); H to 1 Ir"}, "after": {"eV_against_the_top_on_the_structures_mesh": -0.49, "parting_C6–H7_Å": 3.49, "bonded": "Ir to 5 Ir; C to 1 Ir (×7); H to 3 Ir"}}, "at_the_top": {"bonds_to_the_slab_Å": {"Ir1–Ir(s)": [2.6, 2.65, 2.67, 2.72, 2.76], "C6–Ir(s)": [2.35], "H7–Ir(s)": [1.73], "C9–Ir(s)": [2.28], "C10–Ir(s)": [2.14], "C14–Ir(s)": [2.17], "C16–Ir(s)": [2.05], "C20–Ir(s)": [2.12], "C22–Ir(s)": [2.18]}, "own_bonds_Å": {"C2–C6": 1.52, "C6–C9": 1.49, "C9–C10": 1.51, "Ir1–C12": 2.07, "C10–C12": 1.52, "C12–C14": 1.51, "C9–C16": 1.5, "C14–C16": 1.49, "Ir1–C18": 2.18, "C18–C20": 1.48, "C20–C22": 1.5, "C22–C24": 1.52, "C24–C27": 1.53, "Ir1–C30": 2.18, "C18–C30": 1.43, "C27–C30": 1.51}, "bader_charge_e": -0.47, "bader_charges_e": {"Ir1": 0.25, "C2": 0.01, "C6": -0.1, "C9": -0.06, "C10": -0.1, "C12": -0.08, "C14": -0.1, "C16": -0.1, "C18": -0.09, "C20": -0.1, "C22": -0.1, "C24": 0.04, "C27": 0.04, "C30": -0.09}, "work_function_eV": {"the_layer_alone": 4.12, "with_it": 3.78}, "wavenumbers_cm-1": "885i 99 111 130 139 156 159 186 203 216 233 257 265 273 309 356 377 404 424 426 457 492 502 513 517 583 591 615 629 679 710 740 801 816 817 843 851 870 879 889 898 908 926 933 939 966 973 985 992 1014 1043 1054 1062 1070 1102 1117 1135 1144 1165 1188 1195 1226 1246 1264 1284 1288 1304 1319 1327 1341 1344 1396 1412 1421 1426 1440 1567 2832 2837 2853 2870 2942 2955 2957 2967 2969 2974 2988 3008 3023 3037 3042 3073", "to_the_nearest_spectators_Å": ["H8–H(l) 1.77", "H17–H(l) 1.81", "H11–C(l) 2.37"], "structure_Å": "Ir1 0.00 0.00 0.71; C2 1.65 -6.03 2.28; H3 1.14 -5.51 3.12; H4 2.44 -6.63 2.73; H5 0.91 -6.70 1.80; C6 2.18 -4.98 1.31; H7 2.29 -6.05 0.18; H8 3.06 -4.50 1.75; C9 1.20 -3.93 0.91; C10 1.76 -2.55 1.12; H11 2.61 -2.56 1.80; C12 0.64 -1.70 1.70; H13 0.92 -1.36 2.72; C14 -0.60 -2.55 1.69; H15 -1.31 -2.41 2.52; C16 -0.20 -3.96 1.44; H17 -0.39 -4.65 2.27; C18 -1.15 0.46 2.50; H19 -1.24 -0.45 3.11; C20 -2.42 1.06 2.05; H21 -3.32 0.55 2.42; C22 -2.54 2.56 2.01; H23 -3.51 2.83 2.44; C24 -1.40 3.26 2.73; H25 -1.56 3.12 3.82; H26 -1.42 4.35 2.55; C27 -0.02 2.71 2.38; H28 0.23 3.03 1.35; H29 0.72 3.17 3.05; C30 0.06 1.21 2.52; H31 0.87 0.83 3.17; Ir(s) -0.15 1.25 -1.56; Ir(s) 0.38 -1.43 -1.51; Ir(s) 2.29 0.34 -0.72; Ir(s) -2.42 0.74 -0.06; Ir(s) -1.80 -1.96 -0.03; Ir(s) 3.38 -5.03 -0.71; Ir(s) 0.93 -4.11 -1.35; Ir(s) 2.79 -2.29 -0.74; Ir(s) -1.37 -4.58 -0.13; Ir(s) -2.89 3.33 0.00; H(l) 4.27 -5.68 2.26; H(l) -1.51 -6.06 2.45; C(l) 4.97 -2.64 2.08"}}, "notes": ["Ir(EtCp)(chd)* is bound differently on the clean face (Ir to 5 Ir; C to 1 Ir (×5)), so the two faces' values are of unlike states.", "On the clean face, the saddle's mode hardly changes the reacting C–H distance, so it's mainly another motion, such as a turn, a slide or an approach to the slab.", "The two faces' tops are bound in unlike ways, so their difference includes a change of path.", "In RPBE the reactant lies above the free molecule at this structure, so barriers and rates from that state mean little there."], "doubts": ["Some of these results are doubtful; see the notes after them."], "notes_on_the_results": {"doubts": ["Ir(EtCp)(chd)* has a ring that lies on the surface, and holds its Ir by only one carbon, so it's well on the way to splitting.", "Ir(EtCp)(chd)* on the clean face has a ring that lies on the slab, and holds its Ir by only one carbon, so it's well on the way to splitting."]}, "run_times": ["a search for a fragment's layers with the learned potential PET-MAD (280 atoms): 9,107 s on 16 vCPUs (Intel Xeon).", "anneals by molecular dynamics, and relaxations with a learned potential, and not DFT (168 atoms): 125 s on one shared H100.", "relaxations with a learned potential, and not DFT (168 atoms): 2 s on one shared H100.", "rev-vdW-DF2 relaxation of a slab in our DFT code, 4 runs (168 atoms): 484 to 1,137 s each on 16 vCPUs (AMD EPYC).", "rev-vdW-DF2 single point on a slab in our DFT code, with a search for lower electronic states, 4 runs (168 to 199 atoms): 88 to 1,689 s each on 16 vCPUs (AMD EPYC, Intel Xeon).", "a search for a fragment's poses with the learned potential PET-MAD (151 atoms): 2,101 s on 16 vCPUs (AMD EPYC).", "a search for a step's saddles with the learned potential PET-MAD, 2 runs (151 to 199 atoms): 4,325 to 4,378 s each on 16 vCPUs (AMD EPYC, Intel Xeon).", "a search for a fragment's poses among spectators with the learned potential PET-MAD (199 atoms): 3,685 s on 16 vCPUs (Intel Xeon).", "rev-vdW-DF2 search for a saddle and its ends in our DFT code, with the learned potential PET-MAD choosing the steps (199 atoms): 3,896 s on 16 vCPUs (Intel Xeon).", "r²SCAN+rVV10 single point on a slab in our DFT code, with a search for lower electronic states, 2 runs (168 to 199 atoms): 448 to 897 s each on 16 vCPUs (AMD EPYC, Intel Xeon).", "optB88-vdW single point on a slab in our DFT code, with a search for lower electronic states, 2 runs (168 to 199 atoms): 160 to 255 s each on 16 vCPUs (Intel Xeon).", "RPBE single point on a slab in our DFT code, with a search for lower electronic states, 2 runs (168 to 199 atoms): 128 to 138 s each on 16 vCPUs (AMD EPYC, Intel Xeon).", "rev-vdW-DF2 force constants of an adsorbate by finite differences in our DFT code, 6 runs (199 atoms): 1,396 to 2,823 s each on 16 vCPUs (AMD EPYC, Intel Xeon)."]}